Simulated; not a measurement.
{"formula": "SrSe2", "space_group": "Pnma", "property": "band gap under pressure", "method": {"name": "r²SCAN+rVV10, from cells of slightly less and more volume with the shape and atoms relaxed, at 0 K", "program": "dft", "known_error": "In our tests of r²SCAN on nine mostly stiff crystals without moments, the gap's dE/d ln V was on average 1.0 eV from the measured one and its dE/dP 7 meV per GPa, though a soft crystal's error per GPa can be many times that."}, "caution": "The crystal's structure or ground state is in some doubt; see the notes after the results.", "values": {"gap_slope_with_pressure_meV_per_GPa": 25.2, "gap_slope_with_log_volume_eV": -1.31, "least_direct_gap_slope_with_log_volume_eV": -1.11, "hydrostatic_bulk_modulus_GPa": 52.0}, "structure": {"cell": {"a": 7.413, "b": 4.055, "c": 10.375}, "sites": [["Sr", "4c", 0.1822, 0.25, 0.1502], ["Se", "4c", 0.0976, 0.25, 0.4577], ["Se", "4c", 0.1364, 0.25, 0.8432]], "relaxed_in": "r²SCAN+rVV10", "starting_structure": "a calculated one from the Alexandria database"}, "ground_state": {"method": "r²SCAN+rVV10", "program": "dft", "energy_above_hull_meV_per_atom": 73, "band_gap_eV": 0.67, "magnetic_order": "none"}, "notes_on_the_results": {"notes": ["With 2% less and more volume (steps of 0.02 in ln V), and the shape and atoms relaxed, the pressure changes by +1.08 and −1.00 GPa, which is a bulk modulus of 52.0 GPa. Each 1% of volume changes a by 0.33%, b by 0.30% and c by 0.37%.", "The r²SCAN+rVV10 gap changes by +26 meV when squeezed and by −26 meV when stretched, so dE/d ln V is −1.31 eV and dE/dP is 25.2 meV per GPa.", "The least direct gap changes by +22 meV when squeezed and by −23 meV when stretched, so its dE/d ln V is −1.11 eV and its dE/dP is 21.4 meV per GPa.", "The remaining notes are on the crystal's structure and ground state.", "Another structure of this formula, one built by analogy in space group I4/mcm, lies 67 meV per atom below the crystal.", "At its size, the gap in r²SCAN+rVV10 is typically 20 to 40% too narrow, by our tests, and can be under half the real one."]}, "run_times": {"this_property": ["r²SCAN+rVV10 relaxation in a fixed cell, 6 runs (12 atoms, 126 k-points): from 8 s to 49 s (both of those: 4 steps) on 16 vCPUs, summing to 2.0 min.", "r²SCAN+rVV10 single point with band energies, 3 runs (12 atoms, 72 k-points, bands at 42 k-points): 8 to 11 s each on 16 vCPUs (Intel Xeon), summing to 29 s.", "Together these used 39 vCPU-minutes."]}}